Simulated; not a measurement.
{"material": "amorphous Zr₅₂Ba₃₃Hf₁₅ oxide", "nominal_atomic_percent": {"Ba": 12.36, "Hf": 5.62, "O": 62.55, "Zr": 19.48}, "how_its_cells_were_made": "The learned potential PET-MAD-S 1.6 cooled 6 melts of about 100 atoms (starting temperature 3900 to 4400 K) at 86 to 97 K/ps, with its pressure corrected to DFT's, to 45% of their starting temperature, and then to 300 K in a few ps. VASP, in r²SCAN+rVV10 without spin, then relaxed each glass's atoms and volume at 0 K. Springs kept the hot anions from pairing. So fast a quench leaves more disorder than a real glass has, and the composition may really crystallise or unmix.", "cell": "Number 3 of 6. One cell's values scatter about the glass's.", "atoms_in_the_cell": {"Ba": 12, "Hf": 6, "O": 62, "Zr": 19}, "structure": {"method": "A learned potential's quench, last relaxed in r²SCAN+rVV10 by our DFT code.", "cubic_cell_side_angstrom": 11.568, "positions_angstrom": {"Ba": [[4.5, 4.47, 6.26], [4.47, 8.52, 7.74], [7.85, 2.38, 5.24], [8.8, 11.21, 1.88], [9.34, 9.72, 5.54], [9.79, 11.43, 9.26], [3.79, 7.6, 0.28], [6.11, 3.33, 1.83], [9.43, 5.19, 0.05], [1.7, 4.74, 1.85], [2.4, 10.84, 9.67], [1.92, 5.51, 9.24]], "Hf": [[6.88, 7.0, 6.0], [10.26, 2.62, 2.66], [3.34, 2.52, 10.72], [0.81, 1.62, 4.46], [6.16, 11.4, 10.61], [4.07, 1.24, 5.02]], "O": [[5.12, 2.79, 4.42], [0.53, 1.25, 9.01], [10.43, 9.09, 8.17], [10.34, 1.38, 4.33], [10.41, 5.3, 6.03], [0.61, 6.51, 11.56], [7.86, 7.59, 4.16], [2.77, 3.14, 8.96], [4.73, 1.31, 10.11], [4.94, 0.18, 3.47], [4.39, 6.44, 9.72], [2.54, 8.77, 4.31], [5.93, 0.58, 6.01], [6.62, 9.07, 6.23], [6.14, 2.86, 7.75], [8.7, 5.37, 8.95], [0.3, 9.0, 5.44], [2.45, 2.59, 5.48], [0.07, 9.89, 2.53], [7.25, 7.89, 9.27], [2.03, 9.66, 7.39], [3.52, 1.14, 7.26], [5.34, 9.08, 3.03], [7.68, 10.96, 4.2], [9.12, 2.98, 7.58], [0.48, 3.6, 3.92], [11.06, 6.61, 8.61], [0.82, 0.53, 6.24], [11.39, 4.02, 9.66], [10.84, 0.51, 0.17], [5.56, 9.63, 0.01], [9.51, 7.91, 10.68], [2.36, 0.33, 4.11], [0.49, 1.3, 2.45], [8.49, 2.16, 2.04], [11.26, 6.54, 3.86], [9.33, 2.41, 10.31], [1.6, 8.13, 9.31], [1.54, 6.53, 6.71], [11.11, 3.47, 0.95], [5.2, 10.68, 8.93], [4.91, 7.02, 5.4], [5.0, 6.4, 2.43], [2.59, 5.57, 4.35], [3.72, 3.92, 0.4], [2.92, 10.7, 1.07], [5.88, 0.57, 0.9], [6.16, 6.11, 7.66], [7.45, 5.19, 5.26], [6.77, 4.15, 10.45], [0.59, 9.83, 11.27], [2.17, 7.35, 2.28], [0.68, 3.82, 7.03], [8.81, 7.39, 6.61], [9.43, 3.99, 3.77], [6.59, 6.87, 0.1], [4.03, 10.49, 5.71], [8.01, 10.59, 10.89], [8.17, 5.75, 2.31], [1.79, 1.52, 11.43], [7.24, 0.93, 9.15], [8.0, 8.72, 1.56]], "Zr": [[1.65, 2.06, 7.5], [7.58, 8.63, 11.2], [5.43, 0.96, 7.91], [10.38, 4.48, 7.94], [6.28, 5.99, 9.69], [0.89, 11.31, 1.23], [0.77, 5.1, 5.31], [0.62, 8.16, 7.4], [11.33, 2.3, 10.82], [3.72, 7.15, 3.8], [5.95, 10.28, 4.77], [2.05, 10.39, 5.53], [0.04, 8.06, 10.6], [0.76, 8.24, 3.42], [9.14, 7.41, 8.55], [9.14, 5.81, 4.31], [6.9, 7.25, 2.38], [4.76, 10.7, 1.8], [7.75, 2.96, 9.11]]}}, "density": {"method": "The volume that VASP's r²SCAN+rVV10 gave after the learned potential's quench.", "known_error": "It was 4% from the measured density (root mean square) in 45 oxide glasses and dense films.", "g_per_cm3": 5.84}, "thermal_conductivity": {"method": "Calculated by the harmonic theory of Allen and Feldman, in r²SCAN+rVV10 without spin, by our plane-wave PAW DFT code. That relaxed the cell's atoms again at its volume, to 0.003 eV/Å, and found its force constants by perturbation theory, at 500 eV and Γ. They were interpolated to 4×4×4 wavevectors, with the long-ranged forces of the Born charges. A mode's diffusivity sums its couplings to the others by the heat flux, and we gave that sum's delta function a Gaussian's standard deviation of 0.96 meV, which is four spacings of the lower half of the modes. The modes have Bose–Einstein statistics, and the structure is frozen at every temperature. Anharmonicity, the long free paths of sound waves, any electrons' heat and a film's interfaces are left out.", "known_error": "It usually reads low, and it failed its check on films. For about 55 bulk oxide glasses at room temperature, it gave a median 0.8 of the measured value, and 0.65 to 1.1 for eight in ten. About a quarter of those were measured as diffusivities, which we multiplied by our own heat capacities. For 19 oxide and nitride films the median was 0.8 too, but that range was 0.5 to 1.6, and it predicted the changes between one laboratory's films no better than assuming none. In–Zn and In–Ga–Zn oxides read 0.45 to 0.75, and no oxide of Hf or Zr could be checked. Other temperatures are nearly unchecked, and the cold values can be much lower still, as Si₃N₄'s was at 100 K.", "at_300_k_w_per_m_k": 0.667, "along_x_y_and_z_at_300_k_w_per_m_k": [0.664, 0.651, 0.687], "by_temperature_w_per_m_k": {"100 K": 0.36, "150 K": 0.482, "200 K": 0.567, "250 K": 0.626, "300 K": 0.667, "400 K": 0.716, "500 K": 0.743, "600 K": 0.759}}, "dielectric_response": {"method": "Perturbation theory in r²SCAN+rVV10 by our DFT code, on a shifted 2×2×2 mesh, with the ions' part from the harmonic modes at Γ. One soft mode can dominate that part in a cell.", "known_error": "These weren't themselves checked against measurements. In 356 oxide cells both constants were a median 2% above those of a method in VASP, whose static constant erred by about 25% against measured oxides. That one was 1.6 to 1.8 times too high for five of nine films with much La or Zr, and only 0.4 to 0.6 of the four highest measured constants, those of Nb₂O₅, SrTa₂O₆, LaLuO₃ and a bismuth borate.", "electronic_dielectric_constant": 3.97, "static_dielectric_constant": 20.2, "mean_born_charges_e": {"Ba": 2.79, "Hf": 4.55, "O": -2.47, "Zr": 4.86}}, "run_times": ["r²SCAN+rVV10 relaxation, perturbation theory with a field and Allen–Feldman sums in our DFT code (99 atoms): 737 s on 16 vCPUs (AMD EPYC)."]}